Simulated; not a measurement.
{"material": "amorphous SiO₂/largely crystalline HfO₂ with an oxide layer of 75% Th and 25% B", "family": "dipole layers between amorphous silica and largely crystalline hafnia", "design": {"dopant": "B", "codopant": "Th", "share": 75}, "added_cations_1e14_per_cm2": {"B": 1.81, "Th": 5.44}, "method": "Learned potentials made this structure. NEP89 quenched the two films, and PET-MAD relaxed them, and then, with every mass set to 25 u, melted the middle of the stack at 5000 K, held it at 3200 K for 4.5 ps, cooled it to 1400 K in 9 ps and then to 100 K, and relaxed it. r²SCAN at 500 eV (PAW, Γ point, dipole correction) then relaxed it for up to 12 steps, towards 0.12 eV/Å. Atoms tagged 0 stayed where the potentials put them, and those tagged 2 moved as one body. The undoped stacks' and crystalline oxides' values were calculated beforehand in the DFT code, with the same PAW files. A threshold shift is the vacuum step of a blank, which is the same stack with a layer of HfO₂, less this stack's.", "check_against_measurements": "This method missed its check: for six elements, differences between mean shifts were 0.32 V off, where 0.25 was allowed and predicting no change gives 0.44. That supports a large change's direction, and not its size. The other quantities are unchecked. No measured shift was compared for B. No measured shift was compared for Th.", "limits": "There is no silicon channel, gate metal or fixed charge, and the layer was put at the interface by hand. The potentials have no explicit long-range electrostatics. PET-MAD's energies favour large dipoles more than r²SCAN's do, so it probably exaggerates differences between layers. The slab's free faces can set its gap. The melt's height is fixed by an assumed volume for each oxide, which the added thickness mostly repeats.", "note": "This is one small glass. Its step scatters from glass to glass by 0.6 to 1.2 V, depending on the layer, so only the mean of many is a prediction. A state's shares are as the DFT code divides it among the atoms, and another division would give other shares.", "zero_of_the_shifts": "The blank only adds HfO₂ to HfO₂, which should shift nothing, yet its vacuum step lies 0.26 ± 0.05 V from that of the stack with no layer, for an unknown cause. So the zero of these shifts is unsure by about that much, and those from the blank were mostly more negative than the measured ones.", "threshold_shift_of_all_cells_V": {"mean": -0.376, "standard_error": 0.064, "cells": 128, "mean_from_the_stack_with_no_layer": -0.111}, "r2SCAN": {"vacuum_step_hafnia_less_silica_eV": -1.602, "slab_gap_eV": 4.486, "highest_filled_state_shares": {"O": 0.95, "Si": 0.0, "Hf": 0.02, "Th": 0.01, "B": 0.02}, "lowest_empty_state_shares": {"O": 0.4, "Si": 0.0, "Hf": 0.59, "Th": 0.01, "B": 0.0}, "threshold_shift_V": -0.079, "largest_force_left_eV_per_angstrom": 0.111, "dopants": {"B": {"effective_coordination_number": 2.97, "oxygen_bond_angstrom": 1.378, "share_of_its_oxygens_on_Si": 0.17, "share_of_its_oxygens_on_Hf": 0.33}, "Th": {"effective_coordination_number": 5.97, "oxygen_bond_angstrom": 2.351, "share_of_its_oxygens_on_Si": 0.43, "share_of_its_oxygens_on_Hf": 0.46}}, "Si_O_Si_bridges": 42, "oxygens_on_one_Si": 12, "O_O_bonds": 0}, "structure_from_the_learned_potentials": {"cell_angstrom": [10.5, 10.5, 30.0], "elements": "O O Si O O Si O Si Si O O O Si O O O O O O O O O O Si O O O O O Si Si O Si Si O O O O Si O O O O Si Si O Si Si Si O O Si Si O Si O O O Si O O O Si O Si O O Si O O O Si O O Hf O O O Hf O Hf O O O O O O Hf O O Hf O O O O O Hf O Hf O Hf O Hf O Hf Hf O Hf Hf Hf O Hf O O Hf O O Hf O Hf O Hf O O O O O O O O Hf Hf O Hf O O O O Hf O Hf O O O O Th O B O O O Th O O B Th O O Th O O O Th O Th O O", "tags": "10111001000001111011110001100110010111100010001010000010110100100001101012122121121112211211112112221122221222212121212211221221111211122221121211111111111111111111111", "positions_angstrom": [[6.873, 7.634, 11.758], [4.267, 9.809, 8.981], [2.291, 1.571, 11.86], [8.452, 2.258, 15.398], [3.242, 2.377, 12.842], [1.011, 0.326, 6.934], [6.202, 9.382, 7.06], [9.267, 9.854, 12.375], [4.406, 6.244, 7.402], [1.91, 1.123, 5.832], [3.037, 5.492, 7.793], [6.726, 3.792, 5.373], [10.164, 8.204, 6.821], [1.212, 6.569, 10.058], [10.026, 3.818, 13.916], [0.244, 9.465, 11.879], [8.768, 3.28, 11.732], [7.624, 4.59, 7.791], [2.407, 9.08, 10.548], [9.047, 0.745, 13.176], [0.759, 2.162, 11.998], [2.679, 1.154, 10.333], [8.337, 10.475, 8.051], [10.288, 6.881, 9.362], [7.386, 8.302, 9.099], [2.034, 4.091, 9.615], [8.326, 9.642, 11.091], [5.408, 3.419, 7.654], [9.9, 5.67, 8.356], [1.804, 9.182, 12.038], [5.156, 6.169, 15.276], [10.489, 1.35, 7.639], [3.357, 1.663, 6.359], [1.692, 5.2, 10.773], [8.288, 2.269, 6.719], [0.42, 4.701, 11.624], [2.82, 5.576, 11.893], [1.174, 9.843, 15.285], [7.884, 8.128, 10.618], [9.252, 4.658, 5.869], [2.946, 2.609, 7.64], [0.332, 9.541, 6.208], [2.343, 0.092, 12.7], [2.288, 4.052, 7.968], [7.985, 3.82, 6.401], [8.599, 2.178, 9.355], [7.712, 2.705, 10.623], [4.647, 9.438, 7.44], [2.798, 10.245, 9.504], [0.233, 6.815, 6.186], [1.908, 10.267, 8.158], [6.268, 4.406, 8.644], [8.918, 1.454, 7.957], [4.84, 5.424, 6.036], [9.884, 3.074, 15.377], [10.433, 8.205, 8.435], [2.257, 7.94, 12.918], [6.666, 3.856, 10.092], [7.622, 9.087, 7.714], [9.172, 7.122, 10.507], [4.16, 0.255, 6.587], [5.475, 5.844, 8.611], [10.272, 3.428, 12.342], [4.175, 7.852, 7.193], [10.364, 5.351, 6.824], [8.543, 8.26, 6.661], [1.026, 4.237, 6.967], [2.793, 6.45, 13.284], [4.315, 6.574, 13.884], [4.233, 2.712, 5.443], [6.786, 1.76, 11.544], [5.255, 3.833, 6.058], [6.639, 6.034, 14.687], [6.7, 0.706, 24.567], [7.057, 2.473, 20.421], [6.703, 4.206, 24.577], [1.449, 0.704, 24.568], [5.593, 0.732, 20.924], [2.744, 9.447, 24.198], [3.112, 9.572, 18.885], [6.835, 6.019, 20.53], [9.47, 2.454, 22.808], [0.391, 0.717, 20.96], [8.148, 7.558, 20.561], [6.402, 10.449, 14.208], [9.142, 7.706, 24.62], [6.748, 5.953, 22.615], [4.342, 4.097, 19.392], [4.517, 4.907, 16.069], [6.745, 9.456, 22.61], [1.685, 5.866, 20.449], [3.084, 0.402, 16.841], [2.899, 7.501, 20.403], [0.607, 9.314, 19.122], [6.749, 2.463, 22.613], [0.261, 5.875, 18.836], [9.749, 3.974, 18.998], [1.497, 5.95, 22.615], [2.747, 2.45, 24.201], [6.701, 7.707, 24.569], [6.998, 9.463, 20.44], [5.651, 4.175, 21.0], [7.996, 9.453, 24.194], [4.217, 9.449, 22.808], [0.083, 0.704, 23.094], [7.997, 2.452, 24.198], [5.71, 9.65, 18.868], [7.997, 5.953, 24.2], [2.746, 5.948, 24.203], [0.082, 7.703, 23.094], [3.89, 7.7, 24.625], [4.355, 0.743, 19.277], [3.895, 4.199, 24.627], [8.487, 2.346, 18.868], [5.331, 7.701, 23.098], [5.585, 5.738, 18.956], [4.219, 5.951, 22.815], [1.613, 9.554, 17.259], [1.448, 7.7, 24.57], [0.086, 4.204, 23.098], [3.187, 2.444, 19.001], [9.663, 0.704, 19.312], [9.141, 0.701, 24.619], [9.468, 9.454, 22.802], [2.912, 4.216, 20.842], [3.889, 0.695, 24.621], [1.499, 2.46, 22.614], [1.9, 5.878, 14.501], [0.312, 4.18, 20.858], [0.387, 7.591, 20.952], [1.941, 9.295, 20.6], [5.336, 4.203, 23.102], [2.349, 7.67, 17.133], [1.803, 2.397, 20.54], [5.08, 7.455, 16.246], [4.222, 2.453, 22.814], [1.495, 9.451, 22.611], [9.145, 4.201, 24.621], [5.331, 0.701, 23.095], [8.534, 9.51, 19.035], [9.648, 7.775, 19.192], [1.452, 4.203, 24.576], [7.932, 8.516, 15.984], [9.469, 5.953, 22.811], [10.334, 0.35, 17.385], [6.791, 8.145, 13.936], [2.768, 3.426, 15.99], [8.654, 7.793, 16.894], [2.938, 0.648, 20.782], [10.142, 4.077, 16.677], [8.125, 4.451, 20.16], [2.666, 1.298, 14.931], [2.925, 5.438, 18.584], [8.936, 8.776, 13.57], [4.098, 3.628, 15.698], [4.431, 7.676, 18.462], [5.659, 2.472, 18.977], [4.866, 2.667, 15.123], [6.828, 1.929, 13.737], [0.506, 2.432, 19.003], [8.1, 0.74, 20.761], [8.194, 6.981, 17.889], [1.623, 5.586, 16.651], [5.638, 7.75, 20.877], [9.497, 10.362, 15.444], [10.045, 8.074, 16.992], [0.496, 1.898, 15.254]]}, "structure_after_r2SCAN": {"cell_angstrom": [10.5, 10.5, 30.0], "elements": "O O Si O O Si O Si Si O O O Si O O O O O O O O O O Si O O O O O Si Si O Si Si O O O O Si O O O O Si Si O Si Si Si O O Si Si O Si O O O Si O O O Si O Si O O Si O O O Si O O Hf O O O Hf O Hf O O O O O O Hf O O Hf O O O O O Hf O Hf O Hf O Hf O Hf Hf O Hf Hf Hf O Hf O O Hf O O Hf O Hf O Hf O O O O O O O O Hf Hf O Hf O O O O Hf O Hf O O O O Th O B O O O Th O O B Th O O Th O O O Th O Th O O", "tags": "10111001000001111011110001100110010111100010001010000010110100100001101012122121121112211211112112221122221222212121212211221221111211122221121211111111111111111111111", "positions_angstrom": [[6.846, 7.486, 11.723], [4.267, 9.809, 8.981], [2.224, 1.377, 11.878], [8.699, 1.684, 15.412], [3.137, 2.121, 12.935], [1.011, 0.326, 6.934], [6.202, 9.382, 7.06], [9.388, 9.61, 12.232], [4.406, 6.244, 7.402], [1.91, 1.123, 5.832], [3.037, 5.492, 7.793], [6.726, 3.792, 5.373], [10.164, 8.204, 6.821], [1.161, 6.503, 10.121], [10.126, 3.406, 13.942], [0.299, 9.217, 11.581], [8.724, 3.118, 11.804], [7.624, 4.59, 7.791], [2.512, 8.911, 10.45], [9.249, 0.459, 13.104], [0.709, 1.982, 11.854], [2.691, 1.044, 10.363], [8.337, 10.475, 8.051], [10.288, 6.881, 9.362], [7.386, 8.302, 9.099], [1.949, 4.026, 9.573], [8.294, 9.536, 11.078], [5.408, 3.419, 7.654], [9.9, 5.67, 8.356], [1.841, 8.926, 11.902], [5.325, 5.699, 14.95], [10.489, 1.35, 7.639], [3.357, 1.663, 6.359], [1.621, 5.085, 10.758], [8.288, 2.269, 6.719], [0.381, 4.555, 11.655], [2.843, 5.36, 11.784], [1.476, 9.274, 15.12], [7.84, 8.031, 10.599], [9.252, 4.658, 5.869], [2.946, 2.609, 7.64], [0.332, 9.541, 6.208], [2.275, -0.154, 12.628], [2.288, 4.052, 7.968], [7.985, 3.82, 6.401], [8.599, 2.178, 9.355], [7.676, 2.634, 10.618], [4.647, 9.438, 7.44], [2.799, 10.176, 9.492], [0.233, 6.815, 6.186], [1.908, 10.267, 8.158], [6.268, 4.406, 8.644], [8.918, 1.454, 7.957], [4.84, 5.424, 6.036], [10.103, 2.514, 15.317], [10.433, 8.205, 8.435], [2.295, 7.699, 12.811], [6.661, 3.814, 10.088], [7.622, 9.087, 7.714], [9.138, 7.049, 10.482], [4.16, 0.255, 6.587], [5.475, 5.844, 8.611], [10.272, 3.231, 12.319], [4.175, 7.852, 7.193], [10.364, 5.351, 6.824], [8.543, 8.26, 6.661], [1.026, 4.237, 6.967], [2.828, 6.198, 13.185], [4.351, 6.309, 13.763], [4.233, 2.712, 5.443], [6.789, 1.604, 11.481], [5.255, 3.833, 6.058], [6.724, 5.434, 14.222], [7.159, -0.195, 24.368], [7.469, 1.59, 20.215], [7.162, 3.305, 24.378], [1.908, -0.197, 24.369], [6.037, -0.156, 20.719], [3.203, 8.546, 24.0], [3.541, 8.732, 18.677], [7.246, 5.12, 20.333], [9.929, 1.553, 22.609], [0.85, -0.194, 20.77], [8.58, 6.63, 20.329], [6.765, 9.976, 14.226], [9.601, 6.805, 24.421], [7.207, 5.052, 22.416], [4.746, 3.249, 19.177], [4.606, 4.493, 15.754], [7.204, 8.555, 22.411], [2.151, 5.015, 20.262], [3.45, -0.325, 16.679], [3.342, 6.667, 20.212], [1.043, 8.436, 18.905], [7.208, 1.561, 22.414], [0.69, 5.028, 18.718], [10.167, 3.112, 18.847], [1.956, 5.049, 22.416], [3.206, 1.549, 24.002], [7.16, 6.806, 24.37], [7.423, 8.571, 20.242], [6.068, 3.284, 20.789], [8.455, 8.552, 23.995], [4.676, 8.548, 22.609], [0.542, -0.197, 22.895], [8.456, 1.551, 23.999], [6.138, 8.762, 18.678], [8.456, 5.052, 24.002], [3.205, 5.047, 24.004], [0.541, 6.802, 22.896], [4.349, 6.799, 24.426], [4.776, -0.121, 19.072], [4.354, 3.297, 24.428], [8.914, 1.47, 18.701], [5.79, 6.799, 22.899], [6.014, 4.876, 18.737], [4.678, 5.049, 22.616], [2.012, 8.783, 17.028], [1.908, 6.799, 24.372], [0.545, 3.302, 22.899], [3.608, 1.588, 18.807], [10.08, -0.17, 19.168], [9.6, -0.201, 24.42], [9.927, 8.553, 22.603], [3.36, 3.349, 20.649], [4.348, -0.206, 24.422], [1.958, 1.559, 22.415], [1.944, 5.527, 14.348], [0.77, 3.291, 20.68], [0.829, 6.734, 20.769], [2.371, 8.453, 20.392], [5.795, 3.301, 22.903], [2.884, 6.946, 16.881], [2.241, 1.539, 20.342], [5.584, 6.925, 15.986], [4.681, 1.552, 22.615], [1.954, 8.55, 22.412], [9.604, 3.3, 24.422], [5.79, -0.201, 22.896], [8.972, 8.624, 18.869], [10.096, 6.9, 19.018], [1.911, 3.302, 24.377], [8.595, 7.763, 15.789], [9.928, 5.052, 22.612], [10.711, -0.496, 17.236], [7.094, 7.696, 13.936], [3.011, 2.866, 15.906], [9.257, 6.935, 16.658], [3.389, -0.207, 20.591], [10.42, 3.415, 16.652], [8.544, 3.562, 19.996], [2.925, 0.758, 14.866], [3.331, 4.656, 18.419], [9.176, 8.46, 13.376], [4.291, 3.156, 15.5], [4.839, 6.831, 18.256], [6.082, 1.602, 18.766], [5.111, 2.222, 14.96], [7.113, 1.51, 13.675], [0.923, 1.555, 18.826], [8.528, -0.146, 20.58], [8.721, 6.126, 17.609], [1.864, 5.007, 16.493], [6.081, 6.858, 20.685], [9.807, 9.842, 15.29], [10.671, 7.07, 16.794], [0.729, 1.362, 15.13]]}, "run_times": ["melt and quench of 2 cells with the learned potential PET-MAD, 64 runs (167 atoms): 2,367 to 5,486 s each on 4 vCPUs (AMD EPYC, Intel Xeon).", "r²SCAN relaxation, 128 runs (167 atoms): 151 to 1,305 s each on 16 vCPUs (AMD EPYC, Intel Xeon).", "HSE06 single point, 4 runs (167 atoms): 779 to 1,494 s each on 16 vCPUs (AMD EPYC, Intel Xeon)."]}